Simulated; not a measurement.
{"formula": "WMo3", "space_group": "Immm", "property": "electric field gradients and quadrupole couplings", "method": {"name": "r²SCAN", "program": "dft", "known_error": "In our tests on 74 crystals, 83 quadrupole couplings of various elements lay typically 10% from the measured ones, and within 25% four times in five, though small ones can be far off."}, "notes": ["The gradients are for atoms at rest. Vzz is the tensor's principal value of largest size. A coupling is the size of eQVzz/h, for the isotope's tabulated quadrupole moment Q (Stone, IAEA, INDC(NDS)-0833, 2021). A site's number counts its element's sites in the structure's order.", "Spin–orbit coupling is left out, which can move the gradients at and beside W. In our tests it moved some heavy elements' by next to nothing, and Bi's in Bi₂Se₃ by over half."], "caution": "Some of these results are doubtful; see the notes after them.", "values": {"sites": {"W": {"Vzz_1e21_V_per_m2": null}, "Mo1": {"Vzz_1e21_V_per_m2": 1.68, "asymmetry": 0.7, "Vzz_axis": "along c", "isotope": "95Mo", "quadrupole_coupling_size_MHz": 0.891, "highest_NQR_line_MHz": 0.248}, "Mo2": {"Vzz_1e21_V_per_m2": -0.79, "asymmetry": 0.56, "Vzz_axis": "along c", "isotope": "95Mo", "quadrupole_coupling_size_MHz": 0.419, "highest_NQR_line_MHz": 0.119}}}, "structure": {"cell": {"a": 3.155, "b": 4.463, "c": 8.927}, "sites": [["W", "2a", 0, 0, 0], ["Mo", "2c", 0.5, 0.5, 0], ["Mo", "4j", 0.5, 0, 0.25]], "relaxed_in": "r²SCAN", "starting_structure": "a calculated one from the Alexandria database"}, "ground_state": {"method": "r²SCAN", "program": "dft", "energy_above_hull_meV_per_atom": 2, "magnetic_order": "none"}, "notes_on_the_results": {"notes": ["In 10²¹ V/m², Vzz comes out as +0.14 (asymmetry 0.35) at W. That isn't given as a value, since it changes much with the k-points.", "By Löwdin's projections, Mo1's d orbitals hold 5.27 electrons, and dxy + dx²−y² − (dxz + dyz)/2 − dz² is +0.04, with z along the axis of Vzz; Mo2's d orbitals hold 5.24 electrons, and dxy + dx²−y² − (dxz + dyz)/2 − dz² is −0.01, with z along the axis of Vzz. These counts move charge from anions to cations, so they compare only between sites with like neighbours, and to about 0.03 electron. A positive imbalance makes Vzz more positive, but uneven p orbitals, which aren't counted, often outweigh it."]}, "run_times": {"this_property": ["r²SCAN single point with electric field gradients, 2 runs (4 atoms): 11 s (6,561 k-points) and 18 s (16,464 k-points) on 16 vCPUs (AMD EPYC).", "r²SCAN single point (4 atoms, 3,456 k-points): 28 s on 4 vCPUs (AMD EPYC).", "Together these used 9.6 vCPU-minutes."]}}